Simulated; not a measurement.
{"property": "capture of carriers at a defect's level", "host": "α-Al₂O₃", "formula": "Al2O3", "space_group": "R-3c", "defect": "an interstitial Ni", "symbol": "Ni_i", "level": "(+3/+2)", "series": ["Capture at the levels of Ni_i in α-Al₂O₃", "Capture at the (+3/+2) level of Ni_i in α-Al₂O₃, alone and with a neighbouring defect", "Capture at the (+3/+2) level of interstitials in α-Al₂O₃", "Capture at the (+3/+2) level of interstitial Ni, in several hosts"], "method": "Every value is calculated by DFT, and not measured, in our plane-wave PAW DFT code. Each is under its method's name: the screened hybrid HSE06; DD-r²SCAN, which is r²SCAN with a share of 1/ε∞ = 0.322 of unscreened exact exchange; the middle-range hybrid HISS; or plain r²SCAN, whose gap is too narrow. The cell has 190 sites, on r²SCAN's lattice, with one mean-value k-point and smooth cutoffs centred on 510 eV (HSE06 and HISS) and 540 eV (DD-r²SCAN and r²SCAN). Each charge's start came from a search of many sites, shapes and spins in r²SCAN and HSE06. HSE06 relaxed those starts. To find two states that a downhill path joins, one charge's structure is then given the other charge and relaxed. Each method relaxed both states at those spins, and followed each along the line through the minima, with closed shells kept unpolarised. Lower electronic states were searched for at both minima's structures, and not at the other points. The points take a looser SCF tolerance than the default, which moved a test's energy by under 0.2 meV. Where the carrier leaves its orbital on the defect, the difference of the two curves is extended as a straight line. Levels have Kumagai and Oba's correction (Phys. Rev. B 89, 195205), and count from that method's own band edges. The ions beyond the cell are added, as a second vibration that a point charge displaces, to the relaxation energies, Huang–Rhys factors, light, barriers and cross-sections. Cross-sections follow Alkauskas, Yan and Van de Walle (Phys. Rev. B 90, 075202), on each method's anharmonic curves. All take HSE06's electron–phonon coupling with the bands within 26 meV of the edge, uncorrected for the cell's charge, and a point charge's Sommerfeld factor at HSE06's harmonic mean mass. That analysis is by our own code. There is no spin–orbit coupling, dispersion term, vibrational entropy or narrowing of the gap by vibrations.", "lab_check": {"result": "This kind missed most of the marks that were set before it was compared with measurements. Only its levels passed. The figures are HSE06's, mostly for Si, Ge and GaN, and no gate oxide or silicon nitride was checked.", "levels": "Passed in HSE06 and DD-r²SCAN, and missed in the other two. 55 of 57 were found, and missed by 0.13 eV on average (10% of the gap), and by up to 0.67. DD-r²SCAN's missed by 0.13, HISS's by 0.18 and r²SCAN's by 0.28. Differences within a host missed by 0.14 eV, which is 90% of their mean size, though those over 0.2 eV had the right sign in 93% of pairs. The only three in oxides (Ga₂O₃ and ZnO) were all about 0.4 eV too shallow (34 to 71% of their depth). HSE06's gaps of GaN and AlN are 8% too narrow, and the other hybrids' 5 to 16% too wide. Oxides' gaps may be further off.", "relaxation_energies": "Missed. 20 were too large by 0.17 eV on average (53% of the measured mean), as an offset and not a factor, and the other hybrids' were larger still. In GaN about 0.07 eV of that comes from how the measured ones are defined. Changes within a host were good to 28%, and those over 0.1 eV had the right sign in 96% of pairs. Ten phonon energies were 37% too low, largely as they leave out the ions beyond the cell.", "light": "Missed. All 16 energies were too low, by 0.45 eV on average (17%; DD-r²SCAN's missed by 12% and HISS's by 11%) and by up to 1.3 in ZnO, though changes over 0.2 eV within a host all had the right sign. Ten widths in GaN were within 11% on average, but their order was unreliable.", "cross_sections": "Missed badly. 30 of 44 got a value. The 16 that release under three times their relaxation energy were off by a median factor of 10, and by up to 10⁵. The other 14 were off by a median factor of about 6,000, and by up to 10¹⁰ or more, nearly all too low, as were all 7 at attractive centres.", "barriers": "Missed. The cross-sections' own had a value for only 11, which missed by 0.02 eV on average, or as much as their size. Of the 16 classical barriers on the curves, 8 were under 0.1 eV, and the rest were 0.12 to 2.3 eV. So a high barrier or a small cross-section here doesn't show that the real capture is slow."}, "known_error": "A random sample, of 69 levels of 25 defects, was repeated in HSE06 in a cell about twice as large, at one k-point. In gaps over 2 eV the levels moved by 0.3% of the gap on average, the relaxation energies by 1.5% of their mean and the barriers by 5% of theirs. In narrower gaps those were 1.3%, 7% and 27%, the last mostly in a few cases. Cross-sections typically moved under twofold, but at worst by over 10⁵ (in Ge). By the later, fuller set of those repeats, about one in nine distances between the minima, and one in seven Huang–Rhys factors, moved by 10% or more. Searching 26 crossings in all coordinates changed their barriers by about 20% of their mean, and lowered 5 by over 0.1 eV. In a small cell, VASP's HSE06 repeated 172 sums of the two relaxation energies to 0.3% of their mean in the wider gaps, and to 0.5% in the narrower. In one more it ended in another electronic state, and was 55% higher. A barrier that rests on an extended curve is rough. Searching 47 defects again, with three times the random moves, found a state that was over 0.1 eV lower at 5 of their 154 stable charges (3%), all in oxides.", "definitions": "Q is the mass-weighted distance along the straight line from the higher charge's minimum (x = 0) to the lower's (x = 1). A charge's relaxation energy is its energy at the other's structure above its own minimum. Its phonon energy is from the cell's curvature along Q about that minimum, and its Huang–Rhys factor counts the phonons in its relaxation. A barrier on the curves is the least classical energy at which the two states meet, with the carrier at its band's edge. Tunnelling or a crossing off the line can make a real activation energy far lower, and a repulsive centre's field adds to it. Marcus's is (released − λ)²/4λ, for the mean relaxation energy λ, where the two are within twofold. A capture is inverted if it releases more than the final charge's relaxation energy. Light's energies are vertical ones, between the level and that band's edge. They're given where they lie in the gap and both charges keep the carrier on the defect, and don't show that it glows. A width is at half height, for a Gaussian. It takes one vibration along the line for all those in the cell, and so is narrower than they would give wherever soft and stiff ones both take part. A cross-section is for direct capture by many phonons alone, into one final structure, and is the coefficient over √(3kT/m), with the density-of-states mass. It leaves out capture through excited or hydrogen-like states, other vibrations, Auger capture and light, so a real one can be far larger. The carrier is taken to be in its band, though many oxides trap holes by themselves. A host's atom between the sites, with an empty site beside it, has sometimes just swung aside by about 1 Å, with its bonds whole. A small v is a vacancy.", "notes_with_values_in_HSE06_unless_they_name_another_method": ["Some of these results are doubtful; see the notes after them."], "band_gap_eV": {"HSE06": 8.11, "DD-r²SCAN": 10.15, "HISS": 9.45, "r²SCAN": 7.15}, "level_above_valence_band_eV": {"HSE06": 0.57, "DD-r²SCAN": 1.07, "HISS": 0.92, "r²SCAN": 0.2}, "distance_between_the_minima_u½Å": {"HSE06": 1.4, "DD-r²SCAN": 1.45, "HISS": 1.45, "r²SCAN": 1.33}, "longest_move_of_an_atom_Å": {"HSE06": 0.12, "DD-r²SCAN": 0.13, "HISS": 0.13, "r²SCAN": 0.12}, "part_of_each_relaxation_energy_from_ions_beyond_the_cell_eV": 0.39, "states": [{"charge": 3, "net_spin_μB": 1, "structure_in_HSE06": "One Ni lies between the sites, with 6 O at 1.85 to 1.98 Å and 2 Al at 2.27 Å.", "relaxation_is_a_rough_one_from_an_extended_curve_in": "r²SCAN", "relaxation_energy_eV": {"HSE06": 1.34, "DD-r²SCAN": 1.44, "HISS": 1.49, "r²SCAN": 1.16}, "phonon_energy_meV": {"HSE06": 67, "DD-r²SCAN": 68, "HISS": 69, "r²SCAN": 64}, "Huang_Rhys_factor": {"HSE06": 18.0, "DD-r²SCAN": 19.0, "HISS": 19.0, "r²SCAN": 16.0}}, {"charge": 2, "net_spin_μB": 2, "structure_in_HSE06": "One Ni lies between the sites, with 6 O at 1.97 Å and 2 Al at 2.24 Å.", "relaxation_energy_eV": {"HSE06": 1.5, "DD-r²SCAN": 1.64, "HISS": 1.64, "r²SCAN": 1.36}, "phonon_energy_meV": {"HSE06": 68, "DD-r²SCAN": 69, "HISS": 69, "r²SCAN": 67}, "Huang_Rhys_factor": {"HSE06": 20.0, "DD-r²SCAN": 22.0, "HISS": 22.0, "r²SCAN": 18.0}}], "electron_capture": {"reaction": "Ni_i(+3) + e⁻ → Ni_i(+2)", "centre": "attractive", "energy_released_eV": {"HSE06": 7.54, "DD-r²SCAN": 9.08, "HISS": 8.53, "r²SCAN": 6.95}, "barrier_on_the_curves_eV": {"HSE06": "over 2.5", "DD-r²SCAN": "over 2.5", "HISS": "over 2.5", "r²SCAN": "over 2.5"}, "Marcus's_barrier_eV": {"HSE06": "over 2.5", "DD-r²SCAN": "over 2.5", "HISS": "over 2.5", "r²SCAN": "over 2.5"}, "emitted_light_eV": {"HSE06": 6.04, "DD-r²SCAN": 7.44, "HISS": 6.89, "r²SCAN": 5.59}, "its_width_at_0_K_eV": {"HSE06": 0.83, "DD-r²SCAN": 0.87, "HISS": 0.87, "r²SCAN": 0.79}, "doubts_on_the_cross_section": "In HSE06 the capture releases over three times its relaxation energy, where one vibration gives far too little, and other routes usually take over. An attractive centre often captures much faster through its hydrogen-like states.", "direct_multiphonon_cross_section_at_300_K_cm²": {"HSE06": "under 1e-24", "DD-r²SCAN": "under 1e-24", "HISS": "under 1e-24", "r²SCAN": "under 1e-24"}, "in_HSE06": {"coupling_eV_per_u½Å": 0.0008, "coupling_taken_at": "Ni_i(+3)", "Sommerfeld_factor_at_300_K": 30.0}}, "hole_capture": {"reaction": "Ni_i(+2) + h⁺ → Ni_i(+3)", "centre": "repulsive", "energy_released_eV": {"HSE06": 0.57, "DD-r²SCAN": 1.07, "HISS": 0.92, "r²SCAN": 0.2}, "barrier_rests_on_an_extended_curve_in": "DD-r²SCAN and HISS", "barrier_on_the_curves_eV": {"DD-r²SCAN": 0.03, "HISS": 0.06}, "Marcus's_barrier_eV": {"HSE06": 0.13, "DD-r²SCAN": 0.04, "HISS": 0.07, "r²SCAN": 0.22}, "absorbed_light_that_frees_the_carrier_eV": {"HSE06": 2.08, "DD-r²SCAN": 2.71, "HISS": 2.56, "r²SCAN": 1.56}, "doubts_on_the_cross_section": "The coupling along the line is very weak, as it is where symmetry forbids it, so other vibrations, or a band just past the edge, may carry the capture. A point charge overstates the repulsion of so heavy or weakly screened a carrier.", "direct_multiphonon_cross_section_at_300_K_cm²": {"HSE06": "under 1e-24", "DD-r²SCAN": "under 1e-24", "HISS": "under 1e-24", "r²SCAN": "under 1e-24"}, "in_HSE06": {"coupling_eV_per_u½Å": 0.0001, "coupling_taken_at": "Ni_i(+3)", "Sommerfeld_factor_at_300_K": 5.9e-06}}, "agreement_between_methods": {"the_level_lies": {"in the gap's lower half": "HSE06, DD-r²SCAN, HISS and r²SCAN"}, "the_lower_barrier_on_the_curves_is": {"the hole's": "HSE06, DD-r²SCAN, HISS and r²SCAN"}, "the_electron's_capture_is": {"inverted": "HSE06, DD-r²SCAN, HISS and r²SCAN"}, "the_hole's_capture_is": {"not inverted": "HSE06, DD-r²SCAN, HISS and r²SCAN"}, "range_of_λ_among_the_hybrids_as_percent_of_its_mean": 9}, "atoms_in_HSE06": {"orbital_that_takes_the_carrier": "By Löwdin's projections at x = 0.5 and one k-point, which can make like atoms differ, it has 47% on Ni1 (mostly d), 12% on O1 (mostly p), 12% on O2 (mostly p), 11% on O3 (mostly p) and 11% on O4 (mostly p), and 1% on the half of the atoms that is furthest from the defect.", "bonds_and_near_distances_that_change_most_Å_from_+3_to_+2": ["Al6–O1 2.199 → 2.034", "O2–Al5 2.198 → 2.034", "Al4–O3 2.175 → 2.034", "Al3–O4 2.175 → 2.034", "O1–Ni1 1.849 → 1.969", "O2–Ni1 1.849 → 1.969"], "columns": "atom | place at x = 0, in Å from the defect's middle | move to x = 1, in Å | moments at x = 0 and 1, in μB | Bader charges likewise", "nearest_atoms": ["Ni1 | 0.00 0.00 0.00 | 0.00 0.00 0.00 | 0.79 1.60 | 1.34 1.13", "O1 | 1.53 -0.03 -1.04 | 0.10 -0.04 -0.07 | -0.01 0.06 | -1.50 -1.64", "O2 | -1.53 0.03 1.04 | -0.10 0.04 0.07 | -0.01 0.06 | -1.50 -1.64", "O3 | 0.74 -1.34 1.04 | 0.02 -0.10 0.07 | 0.00 0.06 | -1.51 -1.64", "O4 | -0.74 1.34 -1.04 | -0.02 0.10 -0.07 | 0.00 0.06 | -1.51 -1.64", "O5 | 0.85 1.38 1.12 | 0.01 -0.01 -0.01 | 0.10 0.06 | -1.61 -1.64", "O6 | -0.85 -1.38 -1.12 | -0.01 0.01 0.01 | 0.10 0.06 | -1.61 -1.64", "Al1 | -0.01 -0.02 -2.27 | 0.01 0.02 0.03 | 0.00 0.00 | 2.58 2.58", "Al2 | 0.01 0.02 2.27 | -0.01 -0.02 -0.03 | 0.00 0.00 | 2.58 2.58", "Al3 | 0.04 2.80 -2.45 | -0.03 -0.02 0.02 | 0.00 0.00 | 2.59 2.59", "Al4 | -0.04 -2.80 2.45 | 0.03 0.02 -0.02 | 0.00 0.00 | 2.59 2.59", "Al5 | -2.42 1.44 2.47 | 0.01 -0.04 -0.04 | 0.00 0.00 | 2.59 2.59", "Al6 | 2.42 -1.44 -2.47 | -0.01 0.04 0.04 | 0.00 0.00 | 2.59 2.59"]}, "curves_in_HSE06": {"columns": "x | Q in u½Å | the cell's energy in eV above its own minimum, of Ni_i(+3) | of Ni_i(+2). Brackets mark a point that the curve leaves out, as one charge's electrons are changing their state there or before it, and a dash one that wasn't obtained.", "points": ["-1.46 | -2.04 | 2.622 | 7.360", "-1.10 | -1.54 | 1.417 | 5.204", "-0.74 | -1.03 | 0.615 | 3.486", "-0.37 | -0.52 | 0.150 | 2.127", "0.00 | 0.00 | 0.000 | 1.109", "0.25 | 0.35 | 0.064 | 0.618", "0.50 | 0.70 | 0.251 | 0.272", "0.75 | 1.05 | 0.552 | 0.068", "1.00 | 1.40 | (0.950) | 0.000", "1.36 | 1.90 | (1.408) | 0.139", "1.75 | 2.44 | – | 0.602", "2.13 | 2.98 | – | 1.407", "2.53 | 3.54 | – | 2.613"]}, "host_crystal": {"primitive_cell_Å": ["-4.7596 0.0000 0.0000", "2.3798 -4.1219 0.0000", "-2.3798 1.3740 4.3321"], "supercell_matrix": [[-2, -3, -1], [0, 2, -1], [3, 0, -1]], "nearest_image_Å": 12.7, "means_over_directions_in_r²SCAN": {"optical_permittivity": 3.1, "static_permittivity": 10.1, "mean_longitudinal_optical_phonon_meV": 108}, "masses_of_one_band_and_valley_in_HSE06": {"electron": {"density_of_states": 0.38, "harmonic_mean": 0.38}, "hole": {"density_of_states": 2.1, "harmonic_mean": 0.9}}}, "notes_on_the_results": {"notes_with_values_in_HSE06_unless_they_name_another_method": ["In HSE06, DD-r²SCAN and HISS the carrier changes its orbital on the defect between the minima. The curves keep to one orbital, so barriers beyond that change are less sure."]}, "run_times": ["HSE06 relaxation and search for lower electronic states in our DFT code, 3 runs (191 atoms): 20 to 25 s each on one H100.", "HSE06 in our DFT code: both charges' relaxations, the points of both curves, and the searches for lower electronic states (191 atoms): 208 s on one H100.", "HSE06 relaxation of the perfect supercell, and band edges in the primitive cell, in our DFT code (190 atoms): 22 s on one H200.", "HSE06 electron–phonon couplings with the band edges in our DFT code (191 atoms): 142 s on one H100.", "DD-r²SCAN in our DFT code: both charges' relaxations, the points of both curves, and the searches for lower electronic states (191 atoms): 287 s on one H100.", "DD-r²SCAN relaxation of the perfect supercell, and band edges in the primitive cell, in our DFT code (190 atoms): 14 s on one H200.", "HISS in our DFT code: both charges' relaxations, the points of both curves, and the searches for lower electronic states (191 atoms): 290 s on one H100.", "HISS relaxation of the perfect supercell, and band edges in the primitive cell, in our DFT code (190 atoms): 28 s on one H200.", "r²SCAN in our DFT code: both charges' relaxations, the points of both curves, and the searches for lower electronic states (191 atoms): 809 s on 32 vCPUs (AMD EPYC 9755).", "r²SCAN relaxation of the perfect supercell, and band edges in the primitive cell, in our DFT code (190 atoms): 12 s on 32 vCPUs (AMD EPYC)."]}